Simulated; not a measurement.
{"formula": "NiP2O6", "space_group": "C2/c", "property": "lattice thermal conductivity", "of": {"temperature_K": 300}, "method": {"name": "the phonons' Boltzmann equation with three-phonon, four-phonon and isotope scattering but none by spins, and wave-like tunnelling between branches, on forces from r²SCAN+U", "program": "The DFT code, phono3py 4.13 and FourPhonon 1.3, with our own scripts for the force constants", "known_error": "Our test against measurement left out runs that failed such a check."}, "notes": ["The crystal is taken as perfectly ordered, and any mixing of its elements on one kind of site, as in a solid solution, would usually lower the conductivity, and greatly if their masses differ widely.", "The forces are those of the antiferromagnetic state that was calculated, at 0 K. Heat that the spins carry is left out, and so is their scattering of phonons. That scattering would lower the lattice's part, above all where the spins are disordered. In our test at 300 K, MnF₂, MnO and MnTe, and NiO and Fe₂O₃ with a U, came out at 0.7 to 1.4 times their measured conductivities, but Cr₂O₃ at 3.4 times.", "An element's sites are numbered in the order in which the structure lists them.", "Wavevectors q are in the reciprocal axes of the conventional cell.", "The remaining notes are on the crystal's structure and ground state.", "In our tests on oxides of divalent Mn or Ni, the gap in r²SCAN with a U was mostly too narrow, by up to 1.8 eV.", "r²SCAN+U can choose the wrong magnetic order, or give one to a crystal that really has none."], "caution": "Some of these results are doubtful; see the notes after them.", "structure": {"cell": {"a": 11.643, "b": 8.23, "c": 9.891, "beta": 118.56}, "sites": [["Ni", "4c", 0.25, 0.25, 0], ["Ni", "4e", 0, 0.5569, 0.25], ["P", "8f", 0.0104, 0.2392, 0.4773], ["P", "8f", 0.1974, 0.0081, 0.6977], ["O", "8f", 0.0334, 0.3826, 0.4057], ["O", "8f", 0.0485, 0.2576, 0.9164], ["O", "8f", 0.0753, 0.1089, 0.1522], ["O", "8f", 0.146, 0.1451, 0.5674], ["O", "8f", 0.2002, 0.4158, 0.823], ["O", "8f", 0.2346, 0.0755, 0.8505]], "relaxed_in": "r²SCAN+U (U = 2.4 eV on Ni)", "starting_structure": "a calculated one from the Materials Project"}, "values": {"conductivity_W_per_m_K": null}, "ground_state": {"method": "r²SCAN+U", "program": "dft", "energy_above_hull_meV_per_atom": 0, "magnetic_order": "antiferromagnetic"}, "notes_on_the_results": {"notes": ["The conductivity isn't settled, since the mesh of phonons is too coarse for it.", "The solution itself came to 2.63 W/(m K), as a mean over directions. That and the figures below may be far off, and count as no values. The force constants were fitted to the forces in 36 randomly displaced supercells, with Born charges found by perturbation theory with PBEsol+U, on the crystal as relaxed in that, with a U of 6.2 eV on Ni.", "By direction, the solution came to 2.21 W/(m K) along a, 3.11 along b and 2.46 along c, and its principal values are 2.21, 2.58 and 3.11. The lowest lies 7° from a.", "The heat capacity is 2.26 MJ/(m³ K). In displacements as large as classical thermal motion's, the cubic forces are 13% of the harmonic ones. The strongest bonds set that figure, which says little of a loosely held atom. Over all the modes, most of which carry little heat, the phonons' widths are on average 2.4% of their frequencies. Four-phonon collisions make 22% of the scattering of those that carry the heat.", "Half of the heat is carried by phonons below 57 cm⁻¹, and nine tenths below 197, in a spectrum that reaches 1381 and whose widest gap runs from 1148 to 1281. Half is carried by free paths of over 21 nm, in modes that hold 0.51% of the heat capacity. Half is carried by phonons that are faster than 3.3 km/s, and half by those that live longer than 5.9 ps. These medians follow whichever modes still carry the heat, so more scattering can raise them.", "By frequency, in steps of 50 cm⁻¹ from zero, the shares of the heat are 34, 40, 10, 6, 4 and 2%, with 4% above 300. By branch, counted from the lowest at each wavevector, the first 6 carry 21, 34, 16, 2, 1 and 2%, and the other 102 together 24%.", "These are the 8 modes with the largest shares of the heat on this mesh of 150 wavevectors, each with its number of equivalent wavevectors, its frequency, speed and lifetime, and their joint share: branch 3 at q = (0, 1/5, 0), ×2, 54 cm⁻¹, 6.4 km/s, 15 ps, 6.3%; branch 2 at q = (0, 1/5, 1/5), ×4, 41 cm⁻¹, 3.5 km/s, 22 ps, 5.0%; branch 2 at q = (1/3, 0, −1/5), ×2, 38 cm⁻¹, 3.7 km/s, 25 ps, 4.3%; branch 2 at q = (1/3, 1/5, 0), ×4, 50 cm⁻¹, 3.8 km/s, 15 ps, 4.2%; branch 1 at q = (0, 0, 1/5), ×2, 28 cm⁻¹, 3.6 km/s, 31 ps, 3.9%; branch 1 at q = (0, 1/5, 0), ×2, 30 cm⁻¹, 3.7 km/s, 26 ps, 3.8%; branch 3 at q = (0, 0, 1/5), ×2, 44 cm⁻¹, 5.3 km/s, 10 ps, 2.8%; branch 1 at q = (0, 1/5, 1/5), ×4, 36 cm⁻¹, 3.1 km/s, 16 ps, 2.8%. The modes nearest Γ also stand for the longer waves that the mesh misses, so their shares, and those of the lowest frequencies, depend on the mesh. The four-phonon rates are sampled at random, so the lifetime and share of a mode that is scattered mostly that way can be far off.", "It would be 38% higher without four-phonon scattering, the same with one isotope of each element, and the same by relaxation times. Tunnelling between modes gives 17% of it, or 0.44 W/(m K), which is left out of the shares of the heat above. Our own correction for the longest sound waves, which phono3py's mesh samples poorly, gives 16% of the conductivity. In grains of 100 nm, whose walls scatter every phonon, it is 2.06 W/(m K), or 78% as much. That includes 0.44 W/(m K) of tunnelling, which was calculated again with the walls' scattering added to the modes' widths. Of the heat in those grains, tunnelling aside, half is carried below 70 cm⁻¹ and nine tenths below 221, and the lowest three branches carry 61%. With tunnelling, the conductivity within such a grain is 1.82 W/(m K) along a, 2.34 along b and 1.92 along c. Tunnelling isn't calculated again for the mean values without four-phonon scattering and with one isotope of each element, but is held at 0.44 W/(m K).", "By the fitted force constants, the lowest optical mode at Γ is 83 cm⁻¹, with 89% of its kinetic energy on O (30% on O4 and 28% on O3) and 11% on P; and the lowest mode of the waves that double the cell, at the zone-boundary point q = (1, 0, 0), is 64 cm⁻¹, with 76% of its kinetic energy on O (30% on O3 and 21% on O4) and 21% on Ni (11% on Ni1). A mode can be low because its atoms are heavy, so these shares needn't show which atom is held most loosely.", "A separate calculation of its harmonic spectrum, by frozen waves, found no imaginary mode at its own wavevectors."]}, "run_times": {"this_property": ["Drawing of randomly displaced supercells: 11 s on 4 vCPUs (AMD EPYC).", "r²SCAN+U single point, 40 runs (spin-polarised): from 66 s (216 atoms, 2 k-points) to 5.3 min (360 atoms, 2 k-points) on 16 vCPUs, summing to 97 min.", "PBEsol+U single point, 2 runs (72 atoms, spin-polarised): 19 s (18 k-points) and 46 s (60 k-points) on 16 vCPUs (AMD EPYC).", "PBEsol+U relaxation (72 atoms, 18 k-points, spin-polarised, 7 steps): 51 s on 16 vCPUs (AMD EPYC).", "PBEsol+U single point with band energies, 2 runs (72 atoms, 60 k-points, spin-polarised): 55 s (bands at 11 k-points) and 2.3 min (bands at 60 k-points) on 16 vCPUs (AMD EPYC).", "PBEsol+U DFPT permittivity and Born charges with their ground state (72 atoms, 18 k-points, further k-points of its own for the field's response, spin-polarised): 2.8 min on 16 vCPUs (AMD EPYC).", "phono3py and FourPhonon, phonon Boltzmann transport with three-phonon scattering and randomly sampled four-phonon processes, after a fit of force constants to given forces (36 atoms, 150 three-phonon q-points): 20 min on 16 vCPUs (AMD EPYC).", "Together these used 33 vCPU-hours."]}}